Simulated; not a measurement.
{"material": "amorphous SiO₂/largely crystalline HfO₂ with an oxide layer of 50% Tm and 50% Zr", "family": "dipole layers between amorphous silica and largely crystalline hafnia", "design": {"dopant": "Tm", "codopant": "Zr", "share": 50}, "added_cations_1e14_per_cm2": {"Tm": 3.63, "Zr": 3.63}, "method": "Learned potentials made this structure. NEP89 quenched the two films, and PET-MAD relaxed them, and then, with every mass set to 25 u, melted the middle of the stack at 5000 K, held it at 3200 K for 4.5 ps, cooled it to 1400 K in 9 ps and then to 100 K, and relaxed it. r²SCAN in our DFT code at 500 eV (PAW, Γ point, dipole correction) then relaxed it for up to 12 steps, towards 0.12 eV/Å. Atoms tagged 0 stayed where the potentials put them, and those tagged 2 moved as one body. The undoped stacks' and crystalline oxides' values were calculated beforehand in our DFT code, with the same PAW files. A threshold shift is the vacuum step of a blank, which is the same stack with a layer of HfO₂, less this stack's. The learned potential is poor for open 4f shells, so it melted Lu in place of Tm, and only the DFT relaxation tells the two apart. There Tm is trivalent, with its 4f electrons held in the core, so their levels are left out of the gap.", "check_against_measurements": "This method missed its check: for six elements, differences between mean shifts were 0.32 V off, where 0.25 was allowed and predicting no change gives 0.44. That supports a large change's direction, and not its size. The other quantities are unchecked. No measured shift was compared for Tm. No measured shift was compared for Zr.", "limits": "There is no silicon channel, gate metal or fixed charge, and the layer was put at the interface by hand. The potentials have no explicit long-range electrostatics. PET-MAD's energies favour large dipoles more than r²SCAN's do, so it probably exaggerates differences between layers. The slab's free faces can set its gap. The melt's height is fixed by an assumed volume for each oxide, which the added thickness mostly repeats.", "note": "This is one small glass. Its step scatters from glass to glass by 0.6 to 1.2 V, depending on the layer, so only the mean of many is a prediction. A state's shares are as our DFT code divides it among the atoms, and another division would give other shares.", "caution": "Some of these results are doubtful; see the notes after them.", "zero_of_the_shifts": "The blank only adds HfO₂ to HfO₂, which should shift nothing, yet its vacuum step lies 0.26 ± 0.05 V from that of the stack with no layer, for an unknown cause. So the zero of these shifts is unsure by about that much, and those from the blank were mostly more negative than the measured ones. This layer's mean shift is negative from the blank and positive from the stack with no layer, so the calculation doesn't show which way it moves a threshold.", "threshold_shift_of_all_cells_V": {"mean": -0.135, "standard_error": 0.071, "cells": 128, "mean_from_the_stack_with_no_layer": 0.13}, "r2SCAN": {"vacuum_step_hafnia_less_silica_eV": -1.364, "slab_gap_eV": 4.283, "highest_filled_state_shares": {"O": 0.94, "Si": 0.0, "Hf": 0.02, "Zr": 0.01, "Tm": 0.02}, "lowest_empty_state_shares": {"O": 0.4, "Si": 0.0, "Hf": 0.49, "Zr": 0.11, "Tm": 0.01}, "threshold_shift_V": -0.28, "largest_force_left_eV_per_angstrom": 0.097, "dopants": {"Tm": {"effective_coordination_number": 5.17, "oxygen_bond_angstrom": 2.233, "share_of_its_oxygens_on_Si": 0.48, "share_of_its_oxygens_on_Hf": 0.52}, "Zr": {"effective_coordination_number": 5.29, "oxygen_bond_angstrom": 2.078, "share_of_its_oxygens_on_Si": 0.22, "share_of_its_oxygens_on_Hf": 0.74}}, "Si_O_Si_bridges": 42, "oxygens_on_one_Si": 12, "O_O_bonds": 0}, "structure_from_the_learned_potentials": {"cell_angstrom": [10.5, 10.5, 29.0], "elements": "O Si Si O O Si Si O O Si O O Si O O O O O Si O O O O O O O O O Si O O Si O O O Si Si O O O Si O O O Si O O Si O O Si Si Si O Si O O O O Si O O Si Si Si O Si Si O O O O O O Hf O Hf Hf O O O O Hf Hf O Hf O O O O O O Hf Hf O O Hf Hf O O Hf O O Hf Hf O O O O Hf Hf O O Hf O O Hf O O O O O Hf O O Hf O Hf O Hf O O O O Hf O O O Hf O O O O Hf O Zr O O O Zr Tm Tm O Tm Tm O O O O O O O Zr O Zr O", "tags": "0111010000010110100011110101010100000000111101111010001110010101110110011122112221212211122212112211221222211112112111221212121112222212112211211111111111111111111111", "positions_angstrom": [[0.079, 10.281, 7.662], [8.905, 5.163, 12.683], [6.785, 5.88, 10.745], [0.857, 3.509, 9.81], [1.404, 2.57, 7.458], [7.194, 3.433, 9.082], [5.028, 10.358, 7.026], [2.867, 2.865, 5.348], [10.083, 4.404, 7.681], [9.795, 4.608, 6.07], [2.537, 8.238, 8.43], [8.712, 3.262, 9.734], [1.362, 2.436, 5.836], [10.107, 2.412, 11.986], [4.633, 0.911, 10.981], [9.0, 10.304, 5.503], [7.488, 7.291, 10.517], [5.268, 10.115, 8.605], [1.043, 3.939, 8.258], [8.203, 4.44, 5.719], [8.64, 9.132, 9.095], [5.334, 6.105, 11.452], [9.468, 6.558, 13.285], [0.8, 9.119, 10.08], [4.459, 1.349, 6.722], [0.848, 1.609, 14.339], [0.972, 0.906, 5.446], [4.312, 8.82, 10.824], [0.024, 10.211, 6.024], [9.008, 7.325, 15.918], [4.045, 9.175, 6.493], [5.448, 2.263, 11.39], [6.815, 3.069, 7.502], [0.403, 8.743, 5.503], [2.076, 5.134, 7.863], [9.358, 0.05, 8.714], [3.682, 5.298, 8.085], [0.218, 3.483, 5.309], [10.279, 6.094, 5.62], [7.656, 1.917, 5.383], [4.073, 5.052, 11.216], [0.573, 0.071, 12.426], [9.081, 9.098, 11.653], [4.384, 3.521, 11.527], [0.621, 7.326, 6.243], [3.82, 5.286, 9.662], [1.678, 8.826, 18.228], [5.139, 10.04, 10.252], [6.711, 9.85, 10.766], [2.228, 7.192, 6.032], [10.227, 1.335, 13.202], [4.264, 2.882, 6.194], [7.805, 0.562, 6.248], [8.265, 0.832, 7.793], [10.01, 3.395, 10.706], [6.269, 2.517, 9.995], [6.789, 5.01, 9.383], [6.435, 10.212, 6.244], [4.238, 3.925, 7.451], [10.403, 9.946, 11.091], [4.31, 6.599, 7.331], [1.106, 6.676, 10.298], [3.308, 7.849, 7.041], [4.367, 3.408, 16.623], [1.142, 7.8, 9.146], [9.831, 0.667, 10.125], [7.058, 3.302, 5.931], [7.901, 8.832, 10.497], [2.99, 5.717, 12.19], [5.545, 3.432, 5.314], [0.199, 7.421, 7.828], [10.029, 4.84, 11.531], [7.201, 8.083, 18.864], [2.839, 3.488, 15.927], [4.213, 3.767, 22.165], [0.332, 3.77, 23.639], [5.562, 9.006, 19.381], [1.959, 9.721, 14.383], [5.629, 5.522, 21.682], [3.099, 5.517, 21.877], [2.773, 0.266, 23.687], [4.513, 9.373, 17.649], [6.877, 2.016, 23.265], [0.109, 5.553, 19.478], [8.35, 5.518, 21.877], [6.878, 9.016, 23.265], [8.796, 0.859, 13.767], [1.637, 0.195, 19.832], [8.847, 5.47, 18.474], [8.023, 7.266, 23.689], [5.582, 3.77, 23.637], [5.626, 2.02, 21.68], [9.843, 5.448, 15.371], [1.628, 9.015, 23.267], [6.733, 0.323, 18.955], [2.033, 5.46, 19.146], [1.628, 5.516, 23.268], [4.215, 7.267, 22.166], [7.957, 4.865, 16.259], [10.349, 3.742, 16.405], [1.628, 2.016, 23.265], [0.332, 0.27, 23.638], [4.524, 2.152, 17.694], [9.465, 3.767, 22.165], [9.464, 7.269, 22.165], [0.331, 7.272, 23.641], [0.377, 2.021, 21.682], [5.437, 3.401, 15.468], [9.573, 0.306, 20.078], [7.709, 6.816, 17.39], [3.931, 5.453, 19.302], [3.1, 9.016, 21.877], [1.886, 2.075, 18.217], [8.536, 3.494, 17.664], [8.023, 0.266, 23.688], [9.747, 1.687, 17.894], [8.118, 0.25, 17.535], [4.36, 3.68, 20.059], [2.773, 7.264, 23.69], [3.099, 2.019, 21.876], [7.304, 9.638, 16.07], [8.35, 9.018, 21.877], [2.902, 0.076, 18.191], [2.774, 3.766, 23.691], [10.004, 3.668, 19.907], [9.464, 0.268, 22.164], [4.34, 0.279, 19.92], [5.57, 2.042, 19.466], [7.741, 1.952, 16.463], [4.213, 0.268, 22.164], [5.581, 0.271, 23.638], [0.379, 5.522, 21.683], [8.35, 2.018, 21.875], [5.581, 7.27, 23.64], [0.233, 9.201, 19.607], [0.378, 9.02, 21.681], [0.67, 6.251, 16.874], [9.605, 9.317, 17.859], [6.878, 5.516, 23.267], [5.628, 9.02, 21.682], [4.417, 7.319, 19.94], [10.459, 9.311, 14.916], [8.024, 3.766, 23.69], [0.399, 1.825, 19.574], [1.935, 8.179, 12.895], [1.268, 2.297, 16.272], [7.101, 3.133, 18.971], [6.368, 8.426, 13.819], [2.179, 8.152, 15.652], [1.127, 6.482, 12.347], [2.707, 5.954, 15.692], [8.358, 9.19, 14.232], [1.133, 5.54, 14.278], [4.295, 7.924, 12.713], [7.183, 2.761, 14.526], [6.328, 2.203, 12.704], [4.252, 6.92, 14.676], [4.24, 4.896, 17.408], [3.928, 9.604, 14.183], [5.936, 7.027, 16.705], [10.0, 7.348, 20.04], [8.875, 4.129, 13.917], [0.401, 8.259, 16.598], [2.134, 0.337, 16.274], [5.281, 8.495, 15.528], [7.505, 5.067, 11.933]]}, "structure_after_r2SCAN": {"cell_angstrom": [10.5, 10.5, 29.0], "elements": "O Si Si O O Si Si O O Si O O Si O O O O O Si O O O O O O O O O Si O O Si O O O Si Si O O O Si O O O Si O O Si O O Si Si Si O Si O O O O Si O O Si Si Si O Si Si O O O O O O Hf O Hf Hf O O O O Hf Hf O Hf O O O O O O Hf Hf O O Hf Hf O O Hf O O Hf Hf O O O O Hf Hf O O Hf O O Hf O O O O O Hf O O Hf O Hf O Hf O O O O Hf O O O Hf O O O O Hf O Zr O O O Zr Tm Tm O Tm Tm O O O O O O O Zr O Zr O", "tags": "0111010000010110100011110101010100000000111101111010001110010101110110011122112221212211122212112211221222211112112111221212121112222212112211211111111111111111111111", "positions_angstrom": [[0.079, 10.281, 7.662], [8.915, 5.204, 12.583], [6.774, 5.888, 10.713], [0.861, 3.484, 9.798], [1.404, 2.57, 7.458], [7.177, 3.446, 9.068], [5.028, 10.358, 7.026], [2.867, 2.865, 5.348], [10.083, 4.404, 7.681], [9.795, 4.608, 6.07], [2.537, 8.238, 8.43], [8.694, 3.253, 9.689], [1.362, 2.436, 5.836], [10.044, 2.434, 11.93], [4.585, 0.905, 10.932], [9.0, 10.304, 5.503], [7.472, 7.306, 10.524], [5.268, 10.115, 8.605], [1.043, 3.939, 8.258], [8.203, 4.44, 5.719], [8.631, 9.135, 9.089], [5.329, 6.082, 11.432], [9.45, 6.622, 13.148], [0.78, 9.095, 10.072], [4.459, 1.349, 6.722], [0.795, 1.727, 14.233], [0.972, 0.906, 5.446], [4.327, 8.789, 10.783], [0.024, 10.211, 6.024], [9.003, 7.397, 15.741], [4.045, 9.175, 6.493], [5.411, 2.247, 11.344], [6.815, 3.069, 7.502], [0.403, 8.743, 5.503], [2.076, 5.134, 7.863], [9.358, 0.05, 8.714], [3.682, 5.298, 8.085], [0.218, 3.483, 5.309], [10.279, 6.094, 5.62], [7.656, 1.917, 5.383], [4.061, 5.03, 11.212], [0.581, 0.109, 12.375], [9.069, 9.123, 11.637], [4.351, 3.501, 11.534], [0.621, 7.326, 6.243], [3.82, 5.266, 9.658], [1.735, 8.905, 18.01], [5.127, 10.034, 10.237], [6.701, 9.872, 10.758], [2.228, 7.192, 6.032], [10.191, 1.358, 13.132], [4.264, 2.882, 6.194], [7.805, 0.562, 6.248], [8.265, 0.832, 7.793], [9.989, 3.404, 10.653], [6.224, 2.544, 9.96], [6.79, 5.033, 9.345], [6.435, 10.212, 6.244], [4.238, 3.925, 7.451], [10.402, 9.953, 11.066], [4.31, 6.599, 7.331], [1.123, 6.648, 10.257], [3.308, 7.849, 7.041], [4.356, 3.415, 16.399], [1.146, 7.79, 9.132], [9.838, 0.673, 10.11], [7.058, 3.302, 5.931], [7.882, 8.848, 10.486], [2.991, 5.726, 12.178], [5.545, 3.432, 5.314], [0.199, 7.421, 7.828], [10.022, 4.869, 11.434], [7.346, 8.227, 18.749], [2.816, 3.527, 15.76], [4.267, 3.85, 21.894], [0.385, 3.852, 23.369], [5.632, 9.075, 19.15], [2.002, 9.758, 14.25], [5.682, 5.604, 21.411], [3.153, 5.599, 21.606], [2.827, 0.348, 23.417], [4.564, 9.47, 17.414], [6.93, 2.098, 22.995], [0.205, 5.676, 19.08], [8.404, 5.6, 21.607], [6.931, 9.098, 22.995], [8.775, 0.866, 13.702], [1.697, 0.273, 19.625], [8.788, 5.57, 18.344], [8.076, 7.348, 23.418], [5.636, 3.852, 23.366], [5.68, 2.102, 21.409], [9.808, 5.5, 15.268], [1.682, 9.097, 22.996], [6.774, 0.4, 18.748], [2.177, 5.582, 18.876], [1.681, 5.598, 22.997], [4.268, 7.35, 21.896], [7.96, 4.914, 16.128], [10.405, 3.89, 16.344], [1.681, 2.099, 22.995], [0.386, 0.352, 23.368], [4.553, 2.161, 17.461], [9.519, 3.849, 21.895], [9.518, 7.351, 21.895], [0.385, 7.354, 23.371], [0.431, 2.103, 21.411], [5.414, 3.379, 15.232], [9.617, 0.404, 19.806], [7.729, 6.935, 17.284], [4.061, 5.532, 19.06], [3.154, 9.098, 21.607], [1.989, 2.145, 18.029], [8.591, 3.579, 17.552], [8.077, 0.348, 23.417], [9.893, 1.726, 17.599], [8.163, 0.317, 17.355], [4.41, 3.744, 19.803], [2.826, 7.346, 23.419], [3.153, 2.101, 21.606], [7.311, 9.649, 15.955], [8.403, 9.1, 21.606], [2.96, 0.163, 17.988], [2.827, 3.848, 23.42], [10.088, 3.762, 19.533], [9.517, 0.35, 21.893], [4.388, 0.339, 19.686], [5.609, 2.106, 19.229], [7.771, 2.029, 16.352], [4.266, 0.35, 21.894], [5.635, 0.354, 23.367], [0.432, 5.604, 21.412], [8.404, 2.1, 21.605], [5.635, 7.353, 23.37], [0.296, 9.29, 19.368], [0.432, 9.103, 21.411], [0.585, 6.332, 16.9], [9.663, 9.412, 17.632], [6.932, 5.598, 22.996], [5.682, 9.102, 21.412], [4.496, 7.412, 19.695], [10.492, 9.357, 14.746], [8.077, 3.848, 23.419], [0.476, 1.906, 19.332], [1.96, 8.216, 12.773], [1.22, 2.337, 16.144], [7.161, 3.198, 18.846], [6.376, 8.368, 13.737], [2.184, 8.164, 15.495], [1.134, 6.526, 12.299], [2.729, 5.972, 15.653], [8.372, 9.125, 14.11], [1.115, 5.646, 14.244], [4.322, 7.863, 12.671], [7.222, 2.786, 14.403], [6.332, 2.148, 12.62], [4.28, 6.92, 14.659], [4.315, 4.897, 17.182], [3.968, 9.587, 14.1], [5.886, 7.106, 16.782], [10.101, 7.42, 19.758], [8.938, 4.178, 13.822], [0.418, 8.33, 16.424], [2.134, 0.39, 16.083], [5.295, 8.534, 15.465], [7.495, 5.051, 11.888]]}, "notes_on_the_results": {"known_limit": "Where our DFT code holds a lanthanide's 4f shell in the core, it uses pslibrary's PAW files with an added f projector. That projector was set by agreement with VASP, so a repeat in VASP isn't wholly independent. "}, "run_times": ["melt and quench of 2 cells with the learned potential PET-MAD, 64 runs (166 atoms): 2,627 to 6,850 s each on 4 vCPUs (AMD EPYC, Intel Xeon).", "r²SCAN relaxation in our DFT code, 128 runs (166 atoms): 137 to 1,995 s each on 16 vCPUs (AMD EPYC, Intel Xeon).", "HSE06 single point in our DFT code, 4 runs (166 atoms): 693 to 1,357 s each on 16 vCPUs (AMD EPYC, Intel Xeon)."]}